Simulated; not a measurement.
{"material": "amorphous Al₀.₇Y₀.₃O₁.₅ on SiGe", "family": "amorphous insulators on silicon, germanium and other cubic channels", "design": {"channel": "SiGe", "host": "Al", "guest": "Y", "share": 0.3, "nitrogen": 0}, "what": "one periodic stack of amorphous Al₀.₇Y₀.₃O₁.₅ and SiGe(001), with two interfaces", "formula": "Al38Y16Ge44O97Si44", "method": "A stack is periodic, with two abrupt interfaces on SiGe(001), and has no native oxide, interlayer, hydrogen or fixed charge. The insulator has just enough extra anions to take the electrons of the faces' cut bonds. The channel is an unstrained, ordered cell of eight atoms, and not a random alloy. The insulator was melted and quenched between the faces by the learned potential PET-MAD, with every mass set to 25 u, under restraints that keep the channel whole, its back bonds free of anions, the anions apart and the film unpolarised. Then r²SCAN relaxed it for up to about eight steps at one k-point, with the channel's inner planes held, and lined up the two sides by the potentials at their atoms. The insulator's edges are medians over 6 cells of the glass alone, which PET-MAD quenched and r²SCAN relaxed. They are from PBE0 with 1/ε∞ of exact exchange, in one snapshot of PET-MAD's zero-point and 300 K vibrations. The channel's edges are HSE06's at r²SCAN's lattice, with the valence edge raised as spin–orbit coupling raises r²SCAN's. The code is our DFT code, but for the channel's lattice and spin–orbit shift and the glass's ε∞, which are VASP's.", "check_against_measurements": {"summary": "This method failed its check, against internal photoemission from one group on 12 channels and photoemission from seven groups on silicon. Between channels, a change in the insulator's conduction edge over the channel's valence edge was 0.68 eV off (root mean square), where 0.5 was allowed and predicting no change gives 0.70. A change of insulator was 0.69 eV off for electrons, against 0.64, and 0.87 for holes, against 0.92. Without silica, both were about twice as far off as predicting no change. Against internal photoemission, the conduction edges of insulators other than silica lay 0.5 eV too low on silicon, on average, and 0.5 eV too high on germanium. Barriers for holes were 0.7 eV too high on average, and Al₂O₃'s and HfO₂'s on silicon 0.9 to 2.3 eV too high. Nine of the alloy channels weren't compared, SiGe among them. The channel's gap, which the barrier for electrons subtracts, is unchecked, as are the density, the permittivity and the bonds.", "properties": {}}, "caveats": ["The potential feels no long-range field, and it sets where the ions near the interface end up, and so the interface's dipole. Melting eight pairs again in r²SCAN moved their mean barriers by up to 0.7 eV, and the standard errors leave that out.", "A stack has a gap if r²SCAN gives it over 0.3 eV at its one k-point. The others are averaged in, and the mean is unsound if they are the majority.", "By our own rule, a cell is partly crystallised if its cations' strongest Bragg peak is over half a perfect crystal's. Glassy ones have 0.15 to 0.4 of it, and some lie between.", "The hybrid's gaps of these glasses can miss those of real films by about 2 eV either way. Silica's is 9.9 eV against a measured 8.9 (Afanas'ev and Stesmans, 2000)."], "this_stack": {"electron_barrier_ev": 2.39, "hole_barrier_ev": 3.31, "r2scan_gap_at_one_k_point_ev": 0.547}, "mean_of_all_stacks": {"electron_barrier_ev": 2.114, "hole_barrier_ev": 3.586, "percent_with_a_gap": 90.0}, "partly_crystallised": false, "strongest_bragg_peak_of_the_cations": 0.161, "mean_atom_of_the_channel_faces": {"bonds_to_insulator_anions": 1.938, "bonds_to_insulator_cations": 0.0, "bonds_along_the_face": 0.0, "share_with_under_four_bonds": 0.125}, "largest_force_left_ev_angstrom": 0.05, "quench_ps": 13.8, "structure_from_learned_potential": {"lattice_angstrom": [[11.106, 0.0, 0.0], [0.0, 11.106, 0.0], [0.0, 0.0, 31.706]], "sites_fractional": [["Si", 0.0309, 0.0157, 0.438], ["Ge", 0.2447, 0.2268, 0.4376], ["Si", 0.0176, 0.5266, 0.4376], ["Ge", 0.2396, 0.7376, 0.4465], ["Si", 0.549, 0.0344, 0.4447], ["Ge", 0.765, 0.2434, 0.4339], ["Si", 0.4928, 0.4945, 0.4305], ["Ge", 0.7171, 0.7, 0.4397], ["Si", 0.1224, 0.3752, 0.3971], ["Ge", 0.3906, 0.1151, 0.3962], ["Si", 0.1274, 0.8685, 0.3955], ["Ge", 0.3705, 0.6299, 0.3928], ["Si", 0.6283, 0.3738, 0.3921], ["Ge", 0.8954, 0.1186, 0.3914], ["Si", 0.6187, 0.8691, 0.4004], ["Ge", 0.879, 0.6231, 0.3917], ["Si", 0.0079, 0.253, 0.3499], ["Ge", 0.2501, 0.9977, 0.3522], ["Si", 0.0028, 0.7539, 0.3502], ["Ge", 0.2451, 0.4981, 0.3509], ["Si", 0.5042, 0.2476, 0.3507], ["Ge", 0.7485, 0.9952, 0.3531], ["Si", 0.502, 0.7517, 0.3517], ["Ge", 0.7478, 0.5004, 0.3489], ["Si", 0.1223, 0.125, 0.3065], ["Ge", 0.3778, 0.375, 0.3065], ["Si", 0.1223, 0.625, 0.3065], ["Ge", 0.3778, 0.875, 0.3065], ["Si", 0.6223, 0.125, 0.3065], ["Ge", 0.8778, 0.375, 0.3065], ["Si", 0.6223, 0.625, 0.3065], ["Ge", 0.8778, 0.875, 0.3065], ["Si", 0.0027, 0.0, 0.2627], ["Ge", 0.2472, 0.25, 0.2627], ["Si", 0.0027, 0.5, 0.2627], ["Ge", 0.2472, 0.75, 0.2627], ["Si", 0.5027, 0.0, 0.2627], ["Ge", 0.7472, 0.25, 0.2627], ["Si", 0.5027, 0.5, 0.2627], ["Ge", 0.7472, 0.75, 0.2627], ["Si", 0.1223, 0.375, 0.2189], ["Ge", 0.3778, 0.125, 0.2189], ["Si", 0.1223, 0.875, 0.2189], ["Ge", 0.3778, 0.625, 0.2189], ["Si", 0.6223, 0.375, 0.2189], ["Ge", 0.8778, 0.125, 0.2189], ["Si", 0.6223, 0.875, 0.2189], ["Ge", 0.8778, 0.625, 0.2189], ["Si", 0.0027, 0.25, 0.1751], ["Ge", 0.2472, 0.0, 0.1751], ["Si", 0.0027, 0.75, 0.1751], ["Ge", 0.2472, 0.5, 0.1751], ["Si", 0.5027, 0.25, 0.1751], ["Ge", 0.7472, 0.0, 0.1751], ["Si", 0.5027, 0.75, 0.1751], ["Ge", 0.7472, 0.5, 0.1751], ["Si", 0.1223, 0.125, 0.1314], ["Ge", 0.3778, 0.375, 0.1314], ["Si", 0.1223, 0.625, 0.1314], ["Ge", 0.3778, 0.875, 0.1314], ["Si", 0.6223, 0.125, 0.1314], ["Ge", 0.8778, 0.375, 0.1314], ["Si", 0.6223, 0.625, 0.1314], ["Ge", 0.8778, 0.875, 0.1314], ["Si", 0.0024, 0.007, 0.0859], ["Ge", 0.2417, 0.2545, 0.0834], ["Si", 0.0009, 0.5019, 0.0869], ["Ge", 0.2498, 0.7499, 0.0906], ["Si", 0.5004, 0.0032, 0.0881], ["Ge", 0.7505, 0.2563, 0.0847], ["Si", 0.5035, 0.5017, 0.0869], ["Ge", 0.7476, 0.7527, 0.0867], ["Si", 0.1109, 0.3837, 0.0374], ["Ge", 0.3782, 0.1246, 0.0428], ["Si", 0.1276, 0.8726, 0.0478], ["Ge", 0.385, 0.6379, 0.0464], ["Si", 0.6553, 0.415, 0.0444], ["Ge", 0.8974, 0.1469, 0.0389], ["Si", 0.6272, 0.8873, 0.0446], ["Ge", 0.8723, 0.6208, 0.043], ["Si", 0.0173, 0.2607, 0.9818], ["Ge", 0.2702, 0.9698, 0.0003], ["Si", 0.0184, 0.7414, 0.0063], ["Ge", 0.2341, 0.5393, 0.0027], ["Si", 0.4897, 0.1892, 0.9836], ["Ge", 0.7331, 0.0448, 0.0038], ["Si", 0.5026, 0.7678, 0.0024], ["Ge", 0.8026, 0.4675, 0.9904], ["Al", 0.4213, 0.0142, 0.7271], ["Al", 0.1238, 0.7534, 0.7021], ["O", 0.7482, 0.6913, 0.4935], ["Al", 0.3145, 0.3486, 0.7742], ["O", 0.8159, 0.8068, 0.9017], ["O", 0.1368, 0.8872, 0.541], ["Y", 0.4134, 0.7124, 0.6776], ["O", 0.9761, 0.7296, 0.6832], ["Al", 0.8808, 0.5084, 0.5259], ["Al", 0.1958, 0.7572, 0.5654], ["Al", 0.6788, 0.8471, 0.8754], ["O", 0.6477, 0.5317, 0.812], ["O", 0.5171, 0.0651, 0.8181], ["O", 0.8888, 0.149, 0.8254], ["O", 0.358, 0.7904, 0.902], ["O", 0.4247, 0.0515, 0.5666], ["O", 0.4096, 0.4147, 0.4603], ["O", 0.0872, 0.742, 0.6067], ["Al", 0.7146, 0.0481, 0.7148], ["Y", 0.945, 0.594, 0.6187], ["Y", 0.1907, 0.6917, 0.9113], ["O", 0.6062, 0.3996, 0.6136], ["Y", 0.1655, 0.4426, 0.6889], ["Al", 0.0762, 0.9608, 0.863], ["O", 0.3609, 0.7877, 0.5664], ["O", 0.646, 0.1327, 0.4307], ["Y", 0.778, 0.0095, 0.6215], ["Al", 0.409, 0.4238, 0.9346], ["O", 0.7555, 0.5912, 0.6417], ["Y", 0.9126, 0.4915, 0.8896], ["Al", 0.8206, 0.2872, 0.8103], ["Al", 0.611, 0.1308, 0.7815], ["O", 0.4649, 0.6134, 0.6203], ["Al", 0.1766, 0.9321, 0.7777], ["Al", 0.513, 0.7837, 0.7688], ["O", 0.6188, 0.2069, 0.8873], ["O", 0.3028, 0.0689, 0.6946], ["O", 0.8171, 0.2483, 0.4849], ["Al", 0.6044, 0.538, 0.6373], ["O", 0.9347, 0.3529, 0.7815], ["O", 0.2112, 0.9144, 0.8317], ["Y", 0.2518, 0.16, 0.9128], ["Al", 0.4262, 0.6352, 0.566], ["O", 0.7233, 0.0079, 0.8599], ["Y", 0.7654, 0.7215, 0.6945], ["Al", 0.9361, 0.4722, 0.7436], ["Al", 0.6229, 0.6091, 0.9245], ["O", 0.7215, 0.9197, 0.685], ["O", 0.209, 0.3934, 0.8141], ["O", 0.9682, 0.967, 0.4798], ["O", 0.3275, 0.002, 0.7726], ["O", 0.9272, 0.488, 0.474], ["O", 0.1519, 0.8833, 0.6716], ["O", 0.4551, 0.3542, 0.7973], ["Al", 0.458, 0.9056, 0.5877], ["O", 0.0832, 0.5287, 0.7438], ["O", 0.1372, 0.122, 0.8581], ["O", 0.7669, 0.5451, 0.9375], ["Al", 0.4379, 0.7166, 0.8622], ["O", 0.1339, 0.1127, 0.4518], ["O", 0.0509, 0.119, 0.5553], ["O", 0.4349, 0.1018, 0.948], ["O", 0.6168, 0.9233, 0.5876], ["O", 0.0933, 0.0547, 0.7572], ["O", 0.5922, 0.7029, 0.8799], ["Y", 0.7549, 0.7909, 0.5577], ["Al", 0.8231, 0.9911, 0.8156], ["O", 0.122, 0.6556, 0.9814], ["Y", 0.8867, 0.231, 0.5468], ["O", 0.2127, 0.2544, 0.7475], ["O", 0.3037, 0.5331, 0.9518], ["O", 0.3221, 0.6011, 0.8513], ["O", 0.5332, 0.4858, 0.909], ["O", 0.5474, 0.027, 0.4948], ["Al", 0.8945, 0.9106, 0.9331], ["O", 0.4563, 0.8261, 0.8203], ["O", 0.1115, 0.516, 0.887], ["O", 0.9386, 0.2954, 0.9397], ["O", 0.8467, 0.8064, 0.6218], ["O", 0.0514, 0.7968, 0.883], ["O", 0.4536, 0.3275, 0.9745], ["Al", 0.0528, 0.123, 0.6194], ["O", 0.2999, 0.2373, 0.4895], ["O", 0.4688, 0.505, 0.533], ["O", 0.7211, 0.4507, 0.5332], ["O", 0.5625, 0.9283, 0.9047], ["O", 0.4075, 0.8673, 0.9819], ["O", 0.7409, 0.0348, 0.77], ["Al", 0.9087, 0.778, 0.8537], ["O", 0.885, 0.6362, 0.5567], ["O", 0.5815, 0.6874, 0.5513], ["O", 0.6543, 0.7239, 0.7593], ["O", 0.7984, 0.156, 0.688], ["Al", 0.5554, 0.1152, 0.5418], ["O", 0.8056, 0.3528, 0.861], ["O", 0.8829, 0.6235, 0.8397], ["O", 0.6757, 0.2702, 0.7917], ["O", 0.9437, 0.3973, 0.6935], ["Y", 0.2383, 0.6104, 0.7736], ["O", 0.2077, 0.084, 0.615], ["Y", 0.2536, 0.1415, 0.5491], ["O", 0.9744, 0.9958, 0.6342], ["O", 0.4219, 0.6574, 0.7603], ["O", 0.9222, 0.2237, 0.6172], ["Al", 0.3861, 0.3687, 0.5149], ["O", 0.2633, 0.35, 0.5557], ["O", 0.5564, 0.1025, 0.7294], ["Al", 0.5615, 0.0657, 0.8737], ["Al", 0.6166, 0.5724, 0.5156], ["Al", 0.6236, 0.3413, 0.5645], ["Al", 0.7551, 0.649, 0.7984], ["O", 0.3254, 0.3513, 0.8937], ["Al", 0.0013, 0.8423, 0.6384], ["Al", 0.9164, 0.252, 0.6727], ["O", 0.4699, 0.8657, 0.7239], ["Y", 0.585, 0.3741, 0.8502], ["Y", 0.8224, 0.1634, 0.8982], ["O", 0.7869, 0.0178, 0.9519], ["O", 0.2343, 0.6001, 0.5566], ["Al", 0.1565, 0.4607, 0.5705], ["O", 0.9939, 0.4198, 0.5533], ["O", 0.5923, 0.5804, 0.4572], ["O", 0.7609, 0.8091, 0.8244], ["O", 0.972, 0.0164, 0.9028], ["O", 0.6329, 0.1701, 0.9923], ["O", 0.6892, 0.1856, 0.5667], ["Al", 0.3728, 0.9712, 0.8259], ["O", 0.9627, 0.9151, 0.8235], ["O", 0.5707, 0.5846, 0.6908], ["Al", 0.0049, 0.9693, 0.5342], ["O", 0.5719, 0.6863, 0.9688], ["O", 0.1174, 0.4735, 0.6247], ["O", 0.5046, 0.2706, 0.5344], ["O", 0.1419, 0.1979, 0.969], ["Y", 0.0786, 0.2154, 0.8027], ["O", 0.1567, 0.7901, 0.7553], ["O", 0.2435, 0.9705, 0.9444], ["O", 0.3836, 0.0356, 0.8773], ["O", 0.3938, 0.8931, 0.6397], ["Y", 0.5427, 0.5057, 0.7532], ["Al", 0.2645, 0.9771, 0.6501], ["Al", 0.2436, 0.4587, 0.8631], ["O", 0.3315, 0.4564, 0.7348], ["Al", 0.4064, 0.9344, 0.9247], ["O", 0.1227, 0.6186, 0.4504], ["O", 0.8579, 0.9695, 0.5554], ["O", 0.0739, 0.194, 0.6764], ["Al", 0.1679, 0.133, 0.7158], ["O", 0.2346, 0.6433, 0.6928], ["O", 0.8286, 0.5851, 0.7507], ["O", 0.9591, 0.8316, 0.9735]]}, "structure_after_r2scan": {"lattice_angstrom": [[11.106, 0.0, 0.0], [0.0, 11.106, 0.0], [0.0, 0.0, 31.706]], "sites_fractional": [["Si", 0.0277, 0.0107, 0.4382], ["Ge", 0.2363, 0.2266, 0.4375], ["Si", 0.0083, 0.5229, 0.4385], ["Ge", 0.2299, 0.7318, 0.4547], ["Si", 0.5415, 0.0317, 0.4437], ["Ge", 0.757, 0.2403, 0.435], ["Si", 0.4833, 0.4943, 0.4309], ["Ge", 0.7097, 0.7002, 0.44], ["Si", 0.1175, 0.3746, 0.3977], ["Ge", 0.3838, 0.1163, 0.3966], ["Si", 0.1301, 0.8621, 0.3951], ["Ge", 0.359, 0.6363, 0.3931], ["Si", 0.6228, 0.3738, 0.3917], ["Ge", 0.8898, 0.1155, 0.391], ["Si", 0.6138, 0.867, 0.4002], ["Ge", 0.8731, 0.6237, 0.3927], ["Si", 0.0056, 0.251, 0.3504], ["Ge", 0.2475, 0.9963, 0.352], ["Si", 0.0004, 0.7521, 0.3509], ["Ge", 0.2429, 0.4968, 0.3515], ["Si", 0.5009, 0.2452, 0.351], ["Ge", 0.7447, 0.992, 0.353], ["Si", 0.498, 0.7485, 0.3516], ["Ge", 0.7462, 0.4988, 0.3492], ["Si", 0.1223, 0.125, 0.3065], ["Ge", 0.3778, 0.375, 0.3065], ["Si", 0.1223, 0.625, 0.3065], ["Ge", 0.3778, 0.875, 0.3065], ["Si", 0.6223, 0.125, 0.3065], ["Ge", 0.8778, 0.375, 0.3065], ["Si", 0.6223, 0.625, 0.3065], ["Ge", 0.8778, 0.875, 0.3065], ["Si", 0.0027, 0.0, 0.2627], ["Ge", 0.2472, 0.25, 0.2627], ["Si", 0.0027, 0.5, 0.2627], ["Ge", 0.2472, 0.75, 0.2627], ["Si", 0.5027, 0.0, 0.2627], ["Ge", 0.7472, 0.25, 0.2627], ["Si", 0.5027, 0.5, 0.2627], ["Ge", 0.7472, 0.75, 0.2627], ["Si", 0.1223, 0.375, 0.2189], ["Ge", 0.3778, 0.125, 0.2189], ["Si", 0.1223, 0.875, 0.2189], ["Ge", 0.3778, 0.625, 0.2189], ["Si", 0.6223, 0.375, 0.2189], ["Ge", 0.8778, 0.125, 0.2189], ["Si", 0.6223, 0.875, 0.2189], ["Ge", 0.8778, 0.625, 0.2189], ["Si", 0.0027, 0.25, 0.1751], ["Ge", 0.2472, 0.0, 0.1751], ["Si", 0.0027, 0.75, 0.1751], ["Ge", 0.2472, 0.5, 0.1751], ["Si", 0.5027, 0.25, 0.1751], ["Ge", 0.7472, 0.0, 0.1751], ["Si", 0.5027, 0.75, 0.1751], ["Ge", 0.7472, 0.5, 0.1751], ["Si", 0.1223, 0.125, 0.1314], ["Ge", 0.3778, 0.375, 0.1314], ["Si", 0.1223, 0.625, 0.1314], ["Ge", 0.3778, 0.875, 0.1314], ["Si", 0.6223, 0.125, 0.1314], ["Ge", 0.8778, 0.375, 0.1314], ["Si", 0.6223, 0.625, 0.1314], ["Ge", 0.8778, 0.875, 0.1314], ["Si", 0.9997, 0.0059, 0.0867], ["Ge", 0.2404, 0.2521, 0.084], ["Si", 0.0004, 0.4991, 0.0875], ["Ge", 0.2477, 0.7503, 0.0909], ["Si", 0.498, 0.0016, 0.0883], ["Ge", 0.751, 0.2575, 0.0848], ["Si", 0.5005, 0.5024, 0.0872], ["Ge", 0.7465, 0.7518, 0.0876], ["Si", 0.1054, 0.3755, 0.0378], ["Ge", 0.368, 0.1154, 0.043], ["Si", 0.1164, 0.8653, 0.0484], ["Ge", 0.3773, 0.633, 0.0464], ["Si", 0.6606, 0.4256, 0.0458], ["Ge", 0.889, 0.1378, 0.0389], ["Si", 0.6205, 0.8792, 0.0452], ["Ge", 0.8607, 0.6085, 0.0453], ["Si", 0.0104, 0.2463, 0.9842], ["Ge", 0.2587, 0.9599, 0.0013], ["Si", 0.0062, 0.7304, 0.0081], ["Ge", 0.2252, 0.5315, 0.0045], ["Si", 0.4793, 0.179, 0.984], ["Ge", 0.7223, 0.0354, 0.0051], ["Si", 0.4939, 0.7617, 0.0031], ["Ge", 0.7952, 0.4578, 0.987], ["Al", 0.4045, 0.0011, 0.7289], ["Al", 0.1078, 0.7426, 0.7033], ["O", 0.7381, 0.6914, 0.4936], ["Al", 0.2979, 0.3358, 0.7757], ["O", 0.8003, 0.7944, 0.9021], ["O", 0.1203, 0.8718, 0.5412], ["Y", 0.3959, 0.701, 0.6781], ["O", 0.9602, 0.7209, 0.6839], ["Al", 0.8677, 0.4952, 0.5267], ["Al", 0.1816, 0.7459, 0.5665], ["Al", 0.6633, 0.8349, 0.8757], ["O", 0.6329, 0.5171, 0.8133], ["O", 0.5011, 0.0515, 0.8196], ["O", 0.874, 0.1361, 0.827], ["O", 0.3435, 0.7774, 0.9036], ["O", 0.4119, 0.0431, 0.566], ["O", 0.3994, 0.4135, 0.46], ["O", 0.0722, 0.7293, 0.6073], ["Al", 0.6976, 0.0338, 0.7161], ["Y", 0.9276, 0.584, 0.6194], ["Y", 0.176, 0.68, 0.913], ["O", 0.5919, 0.3913, 0.613], ["Y", 0.1492, 0.4322, 0.6905], ["Al", 0.0603, 0.9481, 0.8644], ["O", 0.3468, 0.7792, 0.5673], ["O", 0.6375, 0.1321, 0.4301], ["Y", 0.7655, 0.9956, 0.6238], ["Al", 0.3951, 0.4129, 0.9358], ["O", 0.7393, 0.5817, 0.6439], ["Y", 0.8986, 0.4833, 0.8888], ["Al", 0.8056, 0.2741, 0.8122], ["Al", 0.5955, 0.1166, 0.7832], ["O", 0.4535, 0.6062, 0.6203], ["Al", 0.1596, 0.9196, 0.7794], ["Al", 0.4932, 0.7703, 0.7699], ["O", 0.6044, 0.1943, 0.8888], ["O", 0.2869, 0.0563, 0.6963], ["O", 0.8097, 0.2441, 0.4857], ["Al", 0.5891, 0.5275, 0.6384], ["O", 0.9184, 0.3405, 0.783], ["O", 0.1946, 0.9024, 0.8334], ["Y", 0.2389, 0.1478, 0.9135], ["Al", 0.4153, 0.6293, 0.5662], ["O", 0.7082, 0.9952, 0.8608], ["Y", 0.7492, 0.7079, 0.6969], ["Al", 0.9185, 0.4589, 0.7448], ["Al", 0.6069, 0.6, 0.9248], ["O", 0.7064, 0.9053, 0.6863], ["O", 0.1924, 0.3811, 0.8157], ["O", 0.9631, 0.9638, 0.4797], ["O", 0.3107, 0.9885, 0.7742], ["O", 0.917, 0.4846, 0.4747], ["O", 0.1399, 0.8702, 0.6719], ["O", 0.4387, 0.3418, 0.7987], ["Al", 0.4452, 0.8977, 0.5882], ["O", 0.0647, 0.5169, 0.7447], ["O", 0.1213, 0.1104, 0.8595], ["O", 0.7524, 0.538, 0.9362], ["Al", 0.4215, 0.7038, 0.8634], ["O", 0.1276, 0.1103, 0.4506], ["O", 0.0432, 0.1096, 0.5563], ["O", 0.4241, 0.0915, 0.9484], ["O", 0.6042, 0.9167, 0.5879], ["O", 0.0768, 0.0414, 0.7585], ["O", 0.5762, 0.6916, 0.88], ["Y", 0.7426, 0.7854, 0.5578], ["Al", 0.8085, 0.9808, 0.8169], ["O", 0.1119, 0.6466, 0.9837], ["Y", 0.8721, 0.212, 0.5484], ["O", 0.197, 0.2404, 0.7493], ["O", 0.2907, 0.5227, 0.953], ["O", 0.3063, 0.5883, 0.8527], ["O", 0.5182, 0.4756, 0.9099], ["O", 0.5387, 0.0233, 0.494], ["Al", 0.8785, 0.8964, 0.9343], ["O", 0.4382, 0.8129, 0.8215], ["O", 0.0968, 0.504, 0.8887], ["O", 0.9278, 0.2777, 0.9429], ["O", 0.834, 0.7976, 0.6211], ["O", 0.0357, 0.7818, 0.8836], ["O", 0.4435, 0.3176, 0.9753], ["Al", 0.0407, 0.1122, 0.6206], ["O", 0.2862, 0.2368, 0.4899], ["O", 0.4563, 0.5005, 0.5328], ["O", 0.7053, 0.4439, 0.532], ["O", 0.5478, 0.9155, 0.9054], ["O", 0.3982, 0.861, 0.983], ["O", 0.7257, 0.0216, 0.7712], ["Al", 0.8928, 0.7663, 0.8542], ["O", 0.8653, 0.6229, 0.5578], ["O", 0.5684, 0.6837, 0.5509], ["O", 0.6337, 0.7079, 0.7607], ["O", 0.7817, 0.1406, 0.6884], ["Al", 0.542, 0.1086, 0.5417], ["O", 0.7933, 0.3393, 0.863], ["O", 0.8693, 0.612, 0.8392], ["O", 0.6606, 0.2549, 0.7943], ["O", 0.9249, 0.3829, 0.6949], ["Y", 0.2186, 0.5975, 0.7753], ["O", 0.1966, 0.0764, 0.6165], ["Y", 0.2443, 0.142, 0.5513], ["O", 0.9633, 0.9836, 0.6343], ["O", 0.4017, 0.6453, 0.7615], ["O", 0.9078, 0.2098, 0.6184], ["Al", 0.3728, 0.3653, 0.515], ["O", 0.2514, 0.3452, 0.5569], ["O", 0.5406, 0.0876, 0.7311], ["Al", 0.5466, 0.0534, 0.8751], ["Al", 0.605, 0.5689, 0.5155], ["Al", 0.6095, 0.3354, 0.5635], ["Al", 0.7377, 0.6363, 0.7993], ["O", 0.3105, 0.3401, 0.8952], ["Al", 0.9884, 0.8305, 0.6389], ["Al", 0.9006, 0.2378, 0.674], ["O", 0.4517, 0.8526, 0.7249], ["Y", 0.5694, 0.3607, 0.8514], ["Y", 0.8078, 0.1506, 0.9004], ["O", 0.7718, 0.0042, 0.953], ["O", 0.2193, 0.5903, 0.5572], ["Al", 0.1415, 0.4527, 0.5718], ["O", 0.9799, 0.4078, 0.5543], ["O", 0.5825, 0.5799, 0.4572], ["O", 0.7449, 0.7953, 0.8251], ["O", 0.9569, 0.0022, 0.9043], ["O", 0.623, 0.1604, 0.9926], ["O", 0.6746, 0.1801, 0.5656], ["Al", 0.3563, 0.9576, 0.8274], ["O", 0.9467, 0.903, 0.8247], ["O", 0.5506, 0.57, 0.6918], ["Al", 0.9947, 0.9615, 0.5347], ["O", 0.5609, 0.6799, 0.969], ["O", 0.1008, 0.4635, 0.6259], ["O", 0.4888, 0.2641, 0.5344], ["O", 0.1343, 0.183, 0.9708], ["Y", 0.0634, 0.2037, 0.8039], ["O", 0.1389, 0.7781, 0.7567], ["O", 0.2311, 0.959, 0.9456], ["O", 0.3677, 0.0223, 0.8784], ["O", 0.3815, 0.8852, 0.64], ["Y", 0.5235, 0.4948, 0.7548], ["Al", 0.2515, 0.9667, 0.6512], ["Al", 0.2283, 0.4465, 0.8645], ["O", 0.313, 0.444, 0.7364], ["Al", 0.3926, 0.9222, 0.9258], ["O", 0.1136, 0.6141, 0.4526], ["O", 0.8462, 0.9681, 0.555], ["O", 0.0577, 0.1801, 0.678], ["Al", 0.152, 0.1199, 0.7174], ["O", 0.2173, 0.6312, 0.6941], ["O", 0.8122, 0.5733, 0.7517], ["O", 0.9441, 0.8147, 0.974]]}, "definitions": "The barrier for holes is the channel's valence edge less the insulator's, and that for electrons is the insulator's conduction edge less the channel's. By our own rule, the glass's valence edge passes over one filled level for every 20 anions, which in oxides usually puts it 0.2 to 0.7 eV under the highest, and with nitrogen can put it further. Its conduction edge passes over up to as many empty levels that are spread over fewer than ten atoms.", "run_times": ["r²SCAN and HSE06 on the channel's crystal in our DFT code (8 atoms): 40 s on 16 vCPUs (AMD EPYC).", "melt, quench and vibrations of the glass with PET-MAD, 6 runs (115 atoms): 1,015 to 2,264 s each on 4 vCPUs (AMD EPYC, Intel Xeon).", "r²SCAN relaxation of the glass in our DFT code, 6 runs (115 atoms): 102 to 998 s each on 16 vCPUs (AMD EPYC, Intel Xeon).", "levels of the glass in our DFT code, once with HSE06 and twice with dielectric-dependent PBE0, 6 runs (115 atoms): 194 to 282 s each on 16 vCPUs (AMD EPYC, Intel Xeon).", "melt and quench of the insulator on the channel with PET-MAD, 10 runs (239 atoms): 1,036 to 1,343 s each on 16 vCPUs (AMD EPYC).", "r²SCAN relaxation of the stack in our DFT code, 10 runs (239 atoms): 140 to 410 s each on 16 vCPUs (AMD EPYC, Intel Xeon)."]}